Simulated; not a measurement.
{"film": "Rh", "face": "Rh(211)", "precursor": "RhCp(CO)2", "co_reactants": ["O3", "H2"], "abbreviations": {"CpH": "cyclopentadiene, C5H6", "Cp": "cyclopentadienyl, C5H5"}, "about": "A calculated cycle of thermal atomic layer deposition (ALD), in growth on one face of the film itself, so it says nothing of nucleation on another material. Its values are calculated, and use a measurement only where they say so. The precursor and the process may never have been tried, and volatility wasn't calculated. * marks an adsorbed species, (g) a gas and (s) a solid. Formulas show which atoms are joined, and no multiple bonds.", "caveat": "In rev-vdW-DF2's tests of this slab with Cl, CO and an adatom, a finer k-mesh than the energies' moved an energy of adsorption by up to 0.02 eV (1.3%), a wider cell (where the site was the same) by 0.006 eV (0.4%), and more held layers by 0.03 eV (1.7%), where the percentages are of those energies' mean size. The clean slab has no moment in rev-vdW-DF2, but r²SCAN+rVV10 has a magnetic state that is 2 meV an atom lower, which isn't used.", "series": ["Thermal ALD on Rh(211) with O3 and then H2, in which the metal's precursor changes", "Thermal ALD on Rh(211) from RhCp(CO)2, in which the co-reactant changes", "Thermal ALD from RhCp(CO)2 and O3 and then H2, in which the film or its face changes"], "conditions": "RhCp(CO)2 at 10 Pa for 2 s, then O3 at 100 Pa for 10 s, then H2 at 100 Pa for 10 s, each followed by 5 s in vacuum.", "method": {"slab": "The slab was cut from the crystal at rev-vdW-DF2's lattice (a = 3.811 Å), and is 8.4 Å thick, with its lowest 50% of atoms held. It has (111) terraces three atoms wide, between (100) steps.", "dft": "Plane-wave PAW DFT in our DFT code. Each adsorbed fragment and each step was calculated alone on a slab about 11 to 14 Å wide. Learned potentials proposed poses and paths, and rev-vdW-DF2 gave the structures and the adsorbates' harmonic vibrations. r²SCAN+rVV10, optB88-vdW and RPBE are single points on those. optB88-vdW is close kin to rev-vdW-DF2, so their agreement shows little. RPBE has no dispersion, and can leave a molecule unbound on those structures, which acts as a false barrier to its landing, so its kinetics means little for bulky precursors.", "network": "The steps were listed by rule: the loss of each ligand, the scissions of small fragments, chosen transfers of H and of ligands, and the ways to volatile products. A step outside that list may be faster. A metal complex or silane that any of our cycles doses is taken only in the pose in which it lands, even where a step makes it on the face. Some have a form that is lower by 0.2 to about 2 eV, so such a step can be far too slow. A larger ligand breaks down only by the one or two routes that a rough search with the learned potential PET-MAD found easiest, and takes H in one order. That choice matters: for one Ru precursor, adding other cycles' carbon fragments cut the growth 7 to 600 times, and the precursor's own deposition thousands of times.", "rates": "Harmonic transition-state theory, on the adsorbates' own modes less a saddle's lowest, with those under 50 cm⁻¹ raised to that, and ideal gases with their full entropy. There's no tunnelling, and equivalent paths count once. Diffusion and a molecule's landing in its adsorbed state are assumed to have no barrier. An atom joins or leaves a solid, with no barrier, as a bare adatom. On a flat face a lone one usually lies well above the solid, so the last ligand may leave more easily at a real step or island. A metal atom can also do so with one of the face's O, as at a kink, and in a further run with one halogen. Either can give etching, which may or may not be real. Where DFT's layers of a compound film's own elements, or of Al or Zn, gather into islands, atoms also pass straight between those and the solids, which can speed etching as well as growth, though a step's values are a lone adatom's. Other atoms first have to leave theirs.", "simulation": "Our own mean-field rate equations, with 15 sites a nm² and nothing fitted to measurements, ran from the clean face for up to 100 cycles. Residues can go on building up for thousands, so even a growth that isn't marked as still changing may later fall, or stop. By-products never return, one with a metal, Si or B but no C or H leaves no faster than its vapour pressure in that functional allows (where it isn't also a reactant, and the calculated solids and 100 Pa of O2 can make it up; RPBE's is often many powers of ten above the others', and can give false etching), and the face keeps its structure. In a cycle, residues stay on top and block the face, and a solid that their chemical potentials favour is only noted. The precursor was also run by itself, on the steps that all its cycles on this face share, and once more with its metal's carbides, nitrides, oxides and phosphides free to grow and one atomic layer of the film within reach. Any carbon of its own can also become graphite, with no barrier, in a third such run, and in no other. In those three its own O, and its N except on a nitride, are crowded as its other fragments are. No other solid has a surface of its own, so the model can miss the growth of an oxide that ends a real window. The cycles ended sooner only where they repeated exactly, or were very slow to integrate. Any others are marked as still changing if their deposit varied by over 5% plus 0.005 atoms a nm² in the last 30, unless they swing. A swing's mean can depend on the time steps. Bare foreign adatoms that are under 1e-20 a site name no solid, unless the face also holds islands of them, or bare carbon chains.", "crowding": "A fragment's binding weakens as in DFT's layers of it, or of one with the same two or more atoms other than H, and steeply beyond the densest, which a small cell can make too sharp for a large ligand. Any other, and NH3, is raised by the layer's spreading pressure times its van der Waals footprint, and if it's volatile by at most its binding. Any attraction in DFT's layers is left out, unless single atoms gather into islands. A gas with a calculated vapour pressure counts as volatile above 1e-4 Pa, a sharp switch that can itself start or stop the growth. Only this cycle's own layers lend their curves, so another cycle on this face may crowd the same fragment differently. A molecule that may lie on top of the layer takes almost no room, so one that evaporates slowly can pile up past a layer. A metal complex's saddle is raised as its reactants are, and any other by the mean of its two sides. There are no hydrogen bonds between unlike species, so NH3 and H2O are hindered too much. In 5678 of our rev-vdW-DF2 calculations of a fragment or a saddle in a layer of another, made after this rule was chosen, the mean rise was 0.52 eV, and 0.80 eV by this rule, whose mean error was 0.50 eV (77% of the rises' mean size). 40% of those layers were of O, CO, Cl or F, and 75% on pure metals. A full layer can jam, since a step's products need their whole size in it, which can give a false lack of growth. Growth can be very sensitive to those sizes: making one residue 7% smaller cut one cycle's a hundredfold, and giving fragments that differ only in H their own sizes, in place of one, moved some onsets by over 200 K, in several functionals alike. The model also assumes that H crowds only H, that bare metal atoms crowd only each other, that a co-reactant's own O, N, halogen, Si, B, Al or Zn species crowd only each other (but for O beside a halide or oxide precursor), and that all the rest crowd each other. In DFT's layers those groups do crowd each other. The assumption stands in for a real layer's defects and for reactions on top of it, so the groups' amounts can add up to more than a real face holds. One further run has a single group. Where a layer was calculated in two cells, and its lone fragment binds more strongly in the wider one than in the narrower, that gain is left out, as is any smaller repulsion."}, "checks_against_measurements": ["This model missed our pass mark against published processes (70% of each outcome right, and temperatures within 50 K, better than guessing their median and 75% in order). So did an earlier version, whose cases guided its changes. It ran at its own doses, on flat faces, and is fitted to no case, but wasn't built blind to any. Growth counted, self-limited or not, at any temperature that the paper tried, unless one foreign solid stayed favoured. The figures are rev-vdW-DF2's. Its new cases are too few for a pass. Of 6 processes that grew the metal, it grew it in 3, but all of those are just old cases with one more dose. In 6 that grew an oxide or a nitride, it grew no metal, but nothing else either. For 7 precursors, its temperatures of decomposition were a mean 219 K from the published ones (42% of the absolute temperature; +162 K with its sign), or 120 K (23%; +40 K) if their carbon can become graphite, against 85 K for guessing their median. Many of the published ones are only upper bounds, and one is disputed. On the old cases, which are no test of the changes, it grew the metal in 19 of the 24 that did (RPBE in 4, and rev-vdW-DF2 in 2 if every adsorbate crowds every other), and wrongly in 3 of the 11 that didn't. It was off by 78 K (16%; +58 K) in 18 lowest reported temperatures of growth, against 47 K for guessing, and by 267 K (50%; +255 K) in 8 of decomposition, or 126 K (24%; +37 K) with graphite, against 86 K. Temperatures outside 50 to 650 °C count as those ends, and without graphite 9 of the 15 precursors didn't decompose below 650 °C. Most of the processes that grew the metal burn the ligands of Ru, Rh or Ir, and none confirms the model's growth from a chloride, or of a silicide or an aluminide.", "Against the tabulated enthalpies of 26 whole reactions of 12 precursors (halides, carbonyls and RuO₄), for each molecule of precursor, the mean absolute error was 1.57 eV (47% of the mean size) in rev-vdW-DF2, 1.59 (47%) in r²SCAN+rVV10, 1.94 (57%) in optB88-vdW and 1.76 (52%) in RPBE. Every one was too far uphill in every method, so the methods' spread doesn't show this error. VASP repeated three of them in all but RPBE, and was a further 0.05 to 0.36 eV uphill (2% to 13% of the error). In rev-vdW-DF2, 93 differences between them of over 0.3 eV (5.1 on average) were 15% off, and 95% had the right sign. So rev-vdW-DF2 missed our pass mark (0.5 eV and 15%). For 3 that burn two precursors' ligands, the mean absolute error was 5.53 eV (8.9% of the mean size) in rev-vdW-DF2, 4.46 (7.1%) in r²SCAN+rVV10, 5.67 (9.1%) in optB88-vdW and 4.88 (7.8%) in RPBE. So rev-vdW-DF2 missed our pass mark (the same).", "Against 15 barriers of small molecules on Ru, Rh, Ir and NiAl, derived from measurements (three are those of functionals that match molecular beams, one of them RPBE), the mean absolute error was 0.41 eV (46% of the mean size) in rev-vdW-DF2, 0.50 (55%) in r²SCAN+rVV10, 0.35 (39%) in optB88-vdW and 0.16 (18%) in RPBE. On average rev-vdW-DF2 put the 7 from the gas 0.56 eV (77%) too low, the 5 splittings on the surface 0.29 eV (31%) too low and the 3 recombinations 0.28 eV (22%) too high. In rev-vdW-DF2, 29 differences between them of over 0.2 eV (0.87 on average) were 58% off, and 86% had the right sign. So rev-vdW-DF2 missed our pass mark (0.2 eV and 25%, with differences under 50% off and 85% right in sign). RPBE met it. Trends between faces are barely tested. No measured case had a halogen, a precursor or a large ligand, or was on Mo or a silicide.", "Against 9 binding energies of H, O and small molecules on Ru, Rh and Ir, derived from measurements, the mean absolute error was 0.33 eV (29% of the mean size) in rev-vdW-DF2, 0.49 (43%) in r²SCAN+rVV10, 0.33 (29%) in optB88-vdW and 0.29 (25%) in RPBE. In rev-vdW-DF2, all of them were too strong. RPBE's error is mostly that of NH₃ and two alkanes, which it binds too weakly or not at all. In rev-vdW-DF2, 7 differences between them of over 0.2 eV (0.61 on average) were 25% off, and 100% had the right sign. So rev-vdW-DF2 missed our pass mark (0.2 eV and 25%, with differences under 50% off and 85% right in sign). Trends between faces are barely tested. No measured case had a halogen, a precursor or a large ligand, or was on Mo or a compound."], "this_network": {"fragments": 73, "steps": {"with a saddle": 129, "with no saddle on their lowest proposed path": 3, "with an estimated top": 1}, "layers": 12}, "how_steps_are_given": "Each functional's list is the reaction energy and the barrier (electronic, in eV), and log10 of the rate constant per second at 200, 300 and 400 °C. All are for the bare face, and count from reactants that lie apart, so crowding changes them. A rate is the constant times each reactant's coverage, and a landing's is for one site at its dose's pressure. The bonds and the prefactor are rev-vdW-DF2's, and the prefactor goes with the electronic barrier at 300 °C. The lists of fastest steps rank only scissions, chosen transfers and desorption, and not additions or most other reverse steps, which may be faster.", "cycle": {"simulation": "rev-vdW-DF2's at 275 °C", "outcome": "self-limited growth", "its last cycle's balance for each Rh atom, to two figures, without traces but with side reactions, which an endless supply of gas can make huge": "RhCp(CO)2(g) + 18000 O3(g) + 4.2 H2(g) → Rh(s) + 4.7 CO2(g) + 2.1 CO(g) + 28000 O2(g) + 6.6 H2O(g)", "route": "One closed route along that cycle's net flows, for one unit of Rh. Others run beside it, so its net reaction needn't be the balance. On balance this route takes up no H2.", "net": {"reaction": "RhCp(CO)2(g) + 25/2 O3(g) → Rh(s) + 5 CO2(g) + 2 CO(g) + 25/2 O2(g) + 5/2 H2O(g)", "electronic energy, and free energy at 200, 300 and 400 °C with each gas at 1 bar, in eV": {"rev-vdW-DF2": [-41.46, -47.09, -48.3, -49.47], "r²SCAN+rVV10": [-47.29, -52.92, -54.12, -55.3], "optB88-vdW": [-42.21, -47.84, -49.05, -50.22], "RPBE": [-43.07, -48.7, -49.9, -51.08]}, "agreement": "The functionals agree on the sign at 300 °C, where they differ by up to 5.82 eV, or 12% of its mean size.", "by_other_methods": {"about": "Enthalpy at 298 K, partly from measurement. The gases and the solid's free atoms are in each method, in Gaussians, with rev-vdW-DF2's vibrations. The atoms condense by their elements' measured enthalpies of sublimation (CRC Handbook, 2000), and a compound forms from its elements in rev-vdW-DF2. It has no spin–orbit coupling, whose lowering of a heavy atom would put deposition further downhill. No rate or simulation uses it. Against the tabulated enthalpies of 12 reductions of gaseous halides and oxides by H₂, the mean absolute error was 0.46 eV (20% of the mean size) in ωB97M-V, 0.55 (23%) in ωB97M(2) and 0.35 (15%) in CCSD(T). So ωB97M-V missed our pass mark (0.5 eV and 15%). On the 26 reactions by which the slabs' methods were checked, the mean absolute error was 0.72 eV (21% of the mean size) in ωB97M-V, 0.85 (25%) in ωB97M(2) and 0.32 (9.4%) in CCSD(T). On the 3 that burn ligands, the mean absolute error was 1.68 eV (2.7% of the mean size) in ωB97M-V, 1.68 (2.7%) in ωB97M(2) and 0.32 (2.1%) in CCSD(T) (on the 1 that gave a value). No scored case had Rh or Ir.", "enthalpy_at_25_°C_eV": {"CCSD(T)": -46.7, "ωB97M-V": -50.84, "ωB97M(2)": -49.74}}}, "doses": [{"dose": "RhCp(CO)2", "sum": "RhCp(CO)2(g) → Rh(s) + CCHCHC* + 2 CO(g) + 3/2 H2(g) + C*", "steps": [{"step": "RhCp(CO)2(g) → RhCp(CO)2*", "rev-vdW-DF2": [-4.8, 0.0, 3.7, 3.7, 3.7], "r²SCAN+rVV10": [-5.38, 0.0, 3.7, 3.7, 3.7], "optB88-vdW": [-4.64, 0.0, 3.7, 3.7, 3.7], "RPBE": [-2.58, 0.0, 3.7, 3.7, 3.7]}, {"step": "RhCp(CO)2* → RhCp(CO)* + CO*", "rev-vdW-DF2": [-0.29, 0.18, 11.1, 11.4, 11.7], "r²SCAN+rVV10": [-0.33, 0.18, 11.1, 11.4, 11.7], "optB88-vdW": [-0.32, 0.16, 11.3, 11.6, 11.8], "RPBE": [-0.39, 0.13, 11.6, 11.9, 12.1], "bonds_at_the_saddle": "Rh–C 2.52 Å", "log10_prefactor": 13.0}, {"step": "RhCp(CO)* → Rh(Cp)* + CO*", "rev-vdW-DF2": [-0.15, 0.36, 9.3, 9.9, 10.4], "r²SCAN+rVV10": [-0.14, 0.35, 9.4, 10.1, 10.5], "optB88-vdW": [-0.15, 0.37, 9.3, 9.9, 10.4], "RPBE": [-0.25, 0.34, 9.6, 10.2, 10.6], "bonds_at_the_saddle": "Rh–C 2.70 Å", "log10_prefactor": 13.1}, {"step": "Rh(Cp)* → Rh* + (Cp)*", "rev-vdW-DF2": [0.12, 0.44, 8.0, 8.8, 9.4], "r²SCAN+rVV10": [0.14, 0.46, 7.9, 8.7, 9.3], "optB88-vdW": [0.11, 0.43, 8.1, 8.9, 9.5], "RPBE": [0.16, 0.58, 6.6, 7.6, 8.4], "bonds_at_the_saddle": "Rh–C 2.90 Å", "log10_prefactor": 12.7}, {"step": "(Cp)* → cyclo[CCHCHCHCH]* + H*", "rev-vdW-DF2": [0.12, 0.76, 6.8, 8.0, 8.8], "r²SCAN+rVV10": [-0.07, 0.64, 8.1, 9.1, 9.7], "optB88-vdW": [0.25, 0.91, 5.2, 6.7, 7.7], "RPBE": [0.53, 1.18, 2.4, 4.4, 5.7], "bonds_at_the_saddle": "C–H 1.58 Å", "log10_prefactor": 14.7}, {"step": "cyclo[CCHCHCHCH]* → cyclo[CCCHCHCH]* + H*", "rev-vdW-DF2": [0.24, 0.83, 5.5, 6.8, 7.7], "r²SCAN+rVV10": [0.27, 0.91, 4.6, 6.1, 7.1], "optB88-vdW": [0.27, 0.9, 4.8, 6.2, 7.3], "RPBE": [0.31, 0.83, 5.5, 6.8, 7.8], "bonds_at_the_saddle": "C–H 1.57 Å", "log10_prefactor": 14.1}, {"step": "cyclo[CCCHCHCH]* → CCHCHCHC*", "rev-vdW-DF2": [-1.0, 0.44, 9.0, 9.8, 10.3], "r²SCAN+rVV10": [-1.07, 0.44, 9.1, 9.8, 10.4], "optB88-vdW": [-1.0, 0.48, 8.6, 9.4, 10.0], "RPBE": [-1.07, 0.36, 9.9, 10.5, 10.9], "bonds_at_the_saddle": "C–C 1.85 Å", "log10_prefactor": 13.7}, {"step": "CCHCHCHC* → CCHCHCC* + H*", "rev-vdW-DF2": [0.41, 1.03, 3.8, 5.5, 6.7], "r²SCAN+rVV10": [0.3, 0.99, 4.3, 5.9, 7.0], "optB88-vdW": [0.52, 1.15, 2.6, 4.5, 5.9], "RPBE": [0.51, 1.13, 2.8, 4.7, 6.0], "bonds_at_the_saddle": "C–H 1.72 Å", "log10_prefactor": 14.6}, {"step": "CCHCHCC* → CCHCHC* + C*", "rev-vdW-DF2": [-0.3, 1.31, -0.2, 2.2, 3.9], "r²SCAN+rVV10": [-0.46, 1.33, -0.4, 2.0, 3.7], "optB88-vdW": [-0.18, 1.4, -1.1, 1.4, 3.2], "RPBE": [-0.21, 1.4, -1.1, 1.4, 3.2], "bonds_at_the_saddle": "C–C 2.03 Å", "log10_prefactor": 13.7}, {"step": "CO* → CO(g)", "times": "2", "rev-vdW-DF2": [2.17, 2.17, -6.7, -2.8, -0.1], "r²SCAN+rVV10": [2.37, 2.37, -8.8, -4.5, -1.6], "optB88-vdW": [2.11, 2.11, -6.1, -2.3, 0.3], "RPBE": [1.76, 1.76, -2.3, 0.9, 3.0], "log10_prefactor": 16.3}, {"step": "2 H* → H2*, with no saddle by assumption", "times": "3/2", "note": "Many starts of H2* fell apart as they relaxed on the learned potential PET-MAD, so the simulation lets it split and rejoin with no saddle, beside any path that has one. DFT didn't test that.", "reaction_energy_eV": {"rev-vdW-DF2": 0.54, "r²SCAN+rVV10": 0.6, "optB88-vdW": 0.52, "RPBE": 0.48}}, {"step": "H2* → H2(g)", "times": "3/2", "rev-vdW-DF2": [0.59, 0.59, 8.3, 9.3, 10.0], "r²SCAN+rVV10": [0.75, 0.75, 6.5, 7.8, 8.7], "optB88-vdW": [0.52, 0.52, 9.0, 9.8, 10.4], "RPBE": [0.38, 0.38, 10.5, 11.1, 11.5], "log10_prefactor": 14.4}, {"step": "Rh* → Rh(s)", "reaction_energy_eV": {"rev-vdW-DF2": -0.4, "r²SCAN+rVV10": -0.39, "optB88-vdW": -0.38, "RPBE": -0.34}}]}, {"dose": "O3", "sum": "CCHCHC* + 25/2 O3(g) + C* → 5 CO2(g) + 25/2 O2(g) + H2O(g) + 3/2 O*", "steps": [{"step": "O3(g) → O3*", "times": "25/2", "rev-vdW-DF2": [-3.05, 0.0, 5.1, 5.0, 5.0], "r²SCAN+rVV10": [-3.37, 0.0, 5.1, 5.0, 5.0], "optB88-vdW": [-3.12, 0.0, 5.1, 5.0, 5.0], "RPBE": [-2.37, 0.0, 5.1, 5.0, 5.0]}, {"step": "O3* → O2* + O*, with no saddle by assumption", "times": "25/2", "note": "Many starts of O3* fell apart as they relaxed on the learned potential PET-MAD, so the simulation lets it split and rejoin with no saddle, beside any path that has one. DFT didn't test that.", "reaction_energy_eV": {"rev-vdW-DF2": -2.81, "r²SCAN+rVV10": -2.96, "optB88-vdW": -2.83, "RPBE": -2.73}}, {"step": "O2* → O2(g)", "times": "25/2", "rev-vdW-DF2": [2.22, 2.22, -6.6, -2.6, 0.2], "r²SCAN+rVV10": [2.15, 2.15, -5.9, -2.0, 0.7], "optB88-vdW": [2.24, 2.24, -6.9, -2.8, 0.0], "RPBE": [1.64, 1.64, -0.4, 2.5, 4.5], "log10_prefactor": 16.9}, {"step": "CCHCHC* + O* → CCHCHCO*", "rev-vdW-DF2": [0.19, 1.17, 0.2, 2.3, 3.9], "r²SCAN+rVV10": [0.28, 1.21, -0.2, 2.1, 3.6], "optB88-vdW": [0.14, 1.19, 0.0, 2.2, 3.8], "RPBE": [0.21, 1.35, -1.7, 0.8, 2.6], "bonds_at_the_saddle": "C–O 1.86 Å", "log10_prefactor": 12.7}, {"step": "CCHCHCO* → CHCHC* + CO*", "rev-vdW-DF2": [-1.01, 0.23, 11.3, 11.8, 12.1], "r²SCAN+rVV10": [-1.1, 0.21, 11.5, 11.9, 12.2], "optB88-vdW": [-1.05, 0.22, 11.4, 11.8, 12.2], "RPBE": [-1.38, 0.0, 13.0, 13.1, 13.1], "bonds_at_the_saddle": "C–C 1.77 Å", "log10_prefactor": 13.8}, {"step": "CHCHC* + O* → CHCHCO*", "rev-vdW-DF2": [0.47, 1.35, -1.5, 0.9, 2.7], "r²SCAN+rVV10": [0.49, 1.38, -1.9, 0.7, 2.5], "optB88-vdW": [0.41, 1.37, -1.8, 0.7, 2.5], "RPBE": [0.44, 1.55, -3.6, -0.8, 1.2], "bonds_at_the_saddle": "C–O 1.95 Å", "log10_prefactor": 12.8}, {"step": "CHCHCO* → C2H2* + CO*", "rev-vdW-DF2": [-1.02, 0.44, 9.1, 9.8, 10.4], "r²SCAN+rVV10": [-1.07, 0.43, 9.2, 9.9, 10.5], "optB88-vdW": [-0.97, 0.51, 8.3, 9.2, 9.9], "RPBE": [-1.09, 0.49, 8.6, 9.4, 10.0], "bonds_at_the_saddle": "C–C 1.77 Å", "log10_prefactor": 13.7}, {"step": "C2H2* → CHC* + H*", "rev-vdW-DF2": [-0.43, 0.21, 12.4, 12.6, 12.7], "r²SCAN+rVV10": [-0.5, 0.18, 12.7, 12.8, 12.9], "optB88-vdW": [-0.37, 0.28, 11.5, 11.9, 12.1], "RPBE": [-0.44, 0.2, 12.4, 12.6, 12.7], "bonds_at_the_saddle": "C–H 1.55 Å", "log10_prefactor": 14.4}, {"step": "CHC* + O* → CHCO*", "rev-vdW-DF2": [0.33, 1.75, -5.6, -2.4, -0.1], "r²SCAN+rVV10": [0.32, 1.8, -6.2, -2.8, -0.5], "optB88-vdW": [0.32, 1.77, -5.8, -2.5, -0.2], "RPBE": [0.39, 1.92, -7.5, -3.9, -1.4], "bonds_at_the_saddle": "C–O 1.99 Å", "log10_prefactor": 13.0}, {"step": "CHCO* → CO* + CH*", "rev-vdW-DF2": [-0.8, 0.64, 7.1, 8.3, 9.1], "r²SCAN+rVV10": [-0.82, 0.8, 5.5, 6.9, 8.0], "optB88-vdW": [-0.8, 0.64, 7.1, 8.3, 9.1], "RPBE": [-1.05, 0.3, 10.8, 11.3, 11.7], "bonds_at_the_saddle": "C–C 1.64 Å", "log10_prefactor": 13.9}, {"step": "CH* + O* → HCO*", "rev-vdW-DF2": [0.38, 1.07, 1.2, 3.2, 4.6], "r²SCAN+rVV10": [0.35, 1.11, 0.8, 2.8, 4.3], "optB88-vdW": [0.37, 1.05, 1.4, 3.3, 4.7], "RPBE": [0.5, 1.2, -0.2, 2.0, 3.6], "bonds_at_the_saddle": "C–O 1.87 Å", "log10_prefactor": 12.6}, {"step": "HCO* → CO* + H*", "rev-vdW-DF2": [-0.99, 0.09, 13.0, 13.1, 13.1], "r²SCAN+rVV10": [-0.93, 0.09, 13.0, 13.1, 13.1], "optB88-vdW": [-1.05, 0.11, 12.9, 13.0, 13.1], "RPBE": [-1.36, 0.05, 13.0, 13.1, 13.1], "bonds_at_the_saddle": "C–H 1.42 Å", "log10_prefactor": 13.9}, {"step": "C* + O* → CO*", "rev-vdW-DF2": [-0.45, 1.25, -0.7, 1.6, 3.3], "r²SCAN+rVV10": [-0.34, 1.33, -1.5, 1.0, 2.7], "optB88-vdW": [-0.59, 1.19, 0.0, 2.2, 3.7], "RPBE": [-0.75, 1.32, -1.4, 1.0, 2.8], "bonds_at_the_saddle": "C–O 2.04 Å", "log10_prefactor": 12.7}, {"step": "CO* + O* → CO2*", "times": "5", "rev-vdW-DF2": [0.62, 1.23, -1.0, 1.3, 2.9], "r²SCAN+rVV10": [0.47, 1.14, -0.1, 2.0, 3.5], "optB88-vdW": [0.7, 1.29, -1.7, 0.7, 2.4], "RPBE": [1.05, 1.63, -5.2, -2.2, -0.1], "bonds_at_the_saddle": "C–O 1.89 Å", "log10_prefactor": 12.1}, {"step": "CO2* → CO2(g)", "times": "5", "rev-vdW-DF2": [0.69, 0.69, 9.2, 10.5, 11.4], "r²SCAN+rVV10": [1.05, 1.05, 5.5, 7.4, 8.7], "optB88-vdW": [0.61, 0.61, 10.0, 11.2, 11.9], "RPBE": [-0.37, 0.0, 13.0, 13.1, 13.1], "log10_prefactor": 16.6}, {"step": "H* + O* → OH*", "times": "2", "rev-vdW-DF2": [-0.11, 0.82, 5.0, 6.4, 7.4], "r²SCAN+rVV10": [-0.13, 0.86, 4.5, 6.1, 7.1], "optB88-vdW": [-0.13, 0.88, 4.3, 5.9, 7.0], "RPBE": [-0.14, 0.95, 3.6, 5.3, 6.5], "bonds_at_the_saddle": "O–H 1.46 Å", "log10_prefactor": 13.6}, {"step": "2 OH* → H2O* + O*", "rev-vdW-DF2": [0.6, 0.68, 6.3, 7.4, 8.1], "r²SCAN+rVV10": [0.72, 0.75, 5.6, 6.7, 7.6], "optB88-vdW": [0.62, 0.68, 6.3, 7.3, 8.1], "RPBE": [0.54, 0.8, 5.0, 6.3, 7.2], "bonds_at_the_saddle": "O–H 1.30 Å, H–O 1.16 Å", "log10_prefactor": 13.3}, {"step": "H2O* → H2O(g)", "rev-vdW-DF2": [0.65, 0.65, 8.3, 9.4, 10.0], "r²SCAN+rVV10": [0.8, 0.8, 6.8, 8.1, 8.9], "optB88-vdW": [0.65, 0.65, 8.3, 9.3, 10.0], "RPBE": [0.23, 0.23, 12.8, 13.0, 13.1], "log10_prefactor": 15.1}]}, {"dose": "H2", "sum": "3/2 H2(g) + 3/2 O* → 3/2 H2O(g)", "steps": [{"step": "H2(g) → H2*", "times": "3/2", "rev-vdW-DF2": [-0.59, 0.0, 5.8, 5.7, 5.7], "r²SCAN+rVV10": [-0.75, 0.0, 5.8, 5.7, 5.7], "optB88-vdW": [-0.52, 0.0, 5.8, 5.7, 5.7], "RPBE": [-0.38, 0.0, 5.8, 5.7, 5.7]}, {"step": "H2* → 2 H*, with no saddle by assumption", "times": "3/2", "note": "Many starts of H2* fell apart as they relaxed on the learned potential PET-MAD, so the simulation lets it split and rejoin with no saddle, beside any path that has one. DFT didn't test that.", "reaction_energy_eV": {"rev-vdW-DF2": -0.54, "r²SCAN+rVV10": -0.6, "optB88-vdW": -0.52, "RPBE": -0.48}}, {"step": "H* + O* → OH*", "times": "3", "values": "as above"}, {"step": "2 OH* → H2O* + O*", "times": "3/2", "values": "as above"}, {"step": "H2O* → H2O(g)", "times": "3/2", "values": "as above"}]}]}, "competing_reactions": {"fastest_steps_of_each_reactant_and_ligand": {"RhCp(CO)2*": [{"step": "RhCp(CO)2* → RhCp(CO)* + CO*", "values": "as above"}, {"step": "RhCp(CO)2* → Rh(CO)2* + (Cp)*", "note": "Its lowest proposed path had no saddle. Any further barrier is the height of a pose on that path over the lowest one.", "rev-vdW-DF2": [-0.16, 0.31, 10.7, 11.4, 11.9], "r²SCAN+rVV10": [-0.19, 0.36, 10.1, 10.9, 11.5], "optB88-vdW": [-0.18, 0.23, 11.6, 12.1, 12.5], "RPBE": [-0.25, 0.14, 12.5, 12.8, 13.1], "log10_prefactor": 14.1}, {"step": "RhCp(CO)2* → Rh(cyclo[CCHCHCHCH])(CO)2* + H*", "rev-vdW-DF2": [0.12, 0.51, 8.5, 9.3, 9.9], "r²SCAN+rVV10": [0.08, 0.52, 8.4, 9.2, 9.8], "optB88-vdW": [0.16, 0.56, 8.0, 8.9, 9.5], "RPBE": [0.3, 0.59, 7.6, 8.6, 9.3], "bonds_at_the_saddle": "C–H 1.79 Å", "log10_prefactor": 13.8}, {"step": "RhCp(CO)2* → RhCp(CO)2(g)", "rev-vdW-DF2": [4.8, 4.8, -32.6, -23.7, -17.5], "r²SCAN+rVV10": [5.38, 5.38, -38.8, -28.8, -21.8], "optB88-vdW": [4.64, 4.64, -31.0, -22.3, -16.3], "RPBE": [2.58, 2.58, -9.0, -4.2, -0.8], "log10_prefactor": 18.5}], "O3*": [{"step": "O3* → O2* + O*", "note": "Its lowest proposed path had no saddle. Any further barrier is the height of a pose on that path over the lowest one.", "rev-vdW-DF2": [-2.81, 0.03, 11.3, 11.3, 11.4], "r²SCAN+rVV10": [-2.96, 0.0, 13.0, 13.1, 12.9], "optB88-vdW": [-2.83, 0.03, 11.2, 11.3, 11.3], "RPBE": [-2.73, 0.51, 6.2, 7.2, 7.8], "log10_prefactor": 11.6}, {"step": "O3* → O3(g)", "rev-vdW-DF2": [3.05, 3.05, -16.2, -10.7, -6.8], "r²SCAN+rVV10": [3.37, 3.37, -19.6, -13.5, -9.2], "optB88-vdW": [3.12, 3.12, -17.0, -11.4, -7.4], "RPBE": [2.37, 2.37, -9.0, -4.7, -1.8], "log10_prefactor": 16.1}], "H2*": [{"step": "H2* → 2 H*", "rev-vdW-DF2": [-0.54, 0.01, 13.0, 13.1, 13.1], "r²SCAN+rVV10": [-0.6, 0.0, 13.0, 13.1, 13.1], "optB88-vdW": [-0.52, 0.03, 13.0, 13.1, 13.1], "RPBE": [-0.48, 0.02, 13.0, 13.1, 13.1], "bonds_at_the_saddle": "H–H 1.06 Å", "log10_prefactor": 13.2}, {"step": "H2* → H2(g)", "values": "as above"}], "(Cp)*": [{"step": "(Cp)* → cyclo[CCHCHCHCH]* + H*", "values": "as above"}, {"step": "(Cp)* + O* → cyclo[CCHCHCHCH]* + OH*", "rev-vdW-DF2": [0.01, 1.24, 1.2, 3.2, 4.7], "r²SCAN+rVV10": [-0.21, 1.21, 1.5, 3.5, 4.9], "optB88-vdW": [0.12, 1.33, 0.2, 2.4, 4.0], "RPBE": [0.39, 1.58, -2.4, 0.2, 2.1], "bonds_at_the_saddle": "C–H 1.45 Å, H–O 1.18 Å", "log10_prefactor": 14.1}], "CO*": [{"step": "CO* → C* + O*", "rev-vdW-DF2": [0.45, 1.7, -5.8, -2.8, -0.6], "r²SCAN+rVV10": [0.34, 1.67, -5.5, -2.5, -0.4], "optB88-vdW": [0.59, 1.78, -6.7, -3.5, -1.2], "RPBE": [0.75, 2.07, -9.8, -6.0, -3.4], "bonds_at_the_saddle": "C–O 2.04 Å", "log10_prefactor": 12.2}, {"step": "CO* → CO(g)", "values": "as above"}]}, "the_precursor_alone": {"about": "One dose and purge of the precursor on the clean face at 400 °C, in rev-vdW-DF2's simulation.", "gases_given_off_less_taken_up_per_nm2": {"CO(g)": 7.3, "H2(g)": 4.8, "RhCp(CO)2(g)": -3.6, "C2H2(g)": 0.66}, "left_on_each_nm2": {"CHCHC*": 2.9, "C2*": 2.5, "C*": 0.71, "CCHCHCHC*": 0.48}, "one_of_its_routes": "RhCp(CO)2(g) → Rh(s) + CHCHC* + 2 CO(g) + 3/2 H2(g) + C2*", "steps": [{"step": "RhCp(CO)2(g) → RhCp(CO)2*", "values": "as above"}, {"step": "RhCp(CO)2* → RhCp(CO)* + CO*", "values": "as above"}, {"step": "RhCp(CO)* → Rh(Cp)* + CO*", "values": "as above"}, {"step": "Rh(Cp)* → Rh* + (Cp)*", "values": "as above"}, {"step": "(Cp)* → cyclo[CCHCHCHCH]* + H*", "values": "as above"}, {"step": "cyclo[CCHCHCHCH]* → cyclo[CCCHCHCH]* + H*", "values": "as above"}, {"step": "cyclo[CCCHCHCH]* → CCHCHCHC*", "values": "as above"}, {"step": "CCHCHCHC* → CHCHC* + CHC*", "rev-vdW-DF2": [-0.08, 1.17, 1.4, 3.5, 5.0], "r²SCAN+rVV10": [-0.24, 1.15, 1.6, 3.7, 5.1], "optB88-vdW": [-0.01, 1.24, 0.7, 2.9, 4.4], "RPBE": [-0.09, 1.22, 0.9, 3.0, 4.6], "bonds_at_the_saddle": "C–C 2.01 Å", "log10_prefactor": 13.8}, {"step": "CHC* → C2* + H*", "rev-vdW-DF2": [0.39, 1.05, 3.4, 5.1, 6.4], "r²SCAN+rVV10": [0.32, 1.05, 3.4, 5.2, 6.4], "optB88-vdW": [0.44, 1.11, 2.7, 4.6, 5.9], "RPBE": [0.48, 1.13, 2.5, 4.5, 5.8], "bonds_at_the_saddle": "C–H 1.56 Å", "log10_prefactor": 14.4}, {"step": "CO* → CO(g)", "times": "2", "values": "as above"}, {"step": "2 H* → H2*, with no saddle by assumption", "times": "3/2", "values": "as above"}, {"step": "H2* → H2(g)", "times": "3/2", "values": "as above"}, {"step": "Rh* → Rh(s)", "values": "as above"}]}, "by_thermodynamics": {"about": "Each reactant's most favourable overall reaction by itself or with the film, whatever its rate, among the calculated solids and this network's gases, by rev-vdW-DF2's free energy at 300 °C.", "RhCp(CO)2": {"reaction": "RhCp(CO)2(g) → Rh(s) + 19/4 C(s) + CO2(g) + 5/4 CH4(g)", "electronic energy, and free energy at 200, 300 and 400 °C with each gas at 1 bar, in eV": {"rev-vdW-DF2": [-3.49, -3.92, -4.01, -4.08], "r²SCAN+rVV10": [-3.61, -4.04, -4.12, -4.2], "optB88-vdW": [-3.52, -3.95, -4.04, -4.11], "RPBE": [-2.49, -2.91, -3.0, -3.07]}, "agreement": "The functionals agree on the sign at 300 °C, where they differ by up to 1.12 eV, or 30% of its mean size."}, "O3": {"reaction": "3/2 Rh(s) + O3(g) → 3/2 RhO2(s)", "electronic energy, and free energy at 200, 300 and 400 °C with each gas at 1 bar, in eV": {"rev-vdW-DF2": [-5.55, -4.43, -4.21, -3.99], "r²SCAN+rVV10": [-6.35, -5.22, -5.01, -4.79], "optB88-vdW": [-5.94, -4.82, -4.6, -4.38], "RPBE": [-4.22, -3.1, -2.88, -2.67]}, "agreement": "The functionals agree on the sign at 300 °C, where they differ by up to 2.13 eV, or 51% of its mean size."}, "H2": "none"}, "decomposition_in_the_gas": {"method": "Single points in Gaussian bases in our DFT code, on PBE0-D3(BJ) structures, for the single steps that a search with the learned potential OrbMol-v2 found likeliest. Saddles have transition-state theory's rates, and bonds that break without one a ceiling, from rejoining at every collision. The rates are for 10 Pa of the vapour in 100 Pa of N2, and are forward ones alone, so less is lost where the products rejoin. Surfaces, chains and routes of several steps aren't counted, and can be far faster. Against 5 measured rates of silanes' and aluminium alkyls' eliminations at high pressure, the rates were off by a mean factor of 18.1 in ωB97M-V, 19.8 in PBE0-D3(BJ) and 86.0 in r²SCAN-D4. As free-energy barriers, in ωB97M-V, 8 differences between them of over 0.2 eV (0.68 on average) were 29% off, and 100% had the right sign. So ωB97M-V missed our pass mark (tenfold, with differences under 50% off and 85% right in sign). No transition metal's rate was checked, nor the slowing at low pressure. These rates aren't in the simulation.", "RhCp(CO)2": {"fastest_at_400_°C": "RhCp(CO)2 → RhCp(CO) + CO", "log10 of a ceiling on the calculated channels' forward rate per second at 200, 300 and 400 °C": {"ωB97M-V": [-5.1, -1.1, 1.8], "PBE0-D3(BJ)": [-8.3, -3.7, -0.5], "r²SCAN-D4": [-9.8, -5.0, -1.6], "ωB97M(2)": [-7.9, -3.4, -0.2], "CCSD(T)": [-7.0, -2.6, 0.5]}}, "O3": {"fastest_at_400_°C": "O3 → O2 + O", "log10 of a ceiling on the calculated channels' forward rate per second at 200, 300 and 400 °C": {"ωB97M-V": [0.5, 1.8, 2.7], "PBE0-D3(BJ)": [0.5, 1.8, 2.7], "r²SCAN-D4": [-1.4, 0.2, 1.4], "ωB97M(2)": [0.3, 1.6, 2.5], "CCSD(T)": [-1.6, 0.1, 1.3]}}, "H2": {"fastest_at_400_°C": "H2 → 2 H", "log10 of a ceiling on the calculated channels' forward rate per second at 200, 300 and 400 °C": {"ωB97M-V": [-39.8, -31.6, -25.8], "PBE0-D3(BJ)": [-38.0, -30.1, -24.5], "r²SCAN-D4": [-39.4, -31.3, -25.6], "ωB97M(2)": [-39.8, -31.6, -25.8], "CCSD(T)": [-40.2, -31.9, -26.1]}}}}, "simulated_growth": {"about": "Simulated every 25 °C. Growth is the metal's atoms a nm² in the last cycle, and counts from 0.15. It's unlimited, as in chemical vapour deposition, if it's over 30 or if a dose of the precursor by itself still deposits over a quarter as much after 200 to 1,900 s of it, on the shared steps, which lack any traps or routes that this cycle's add. That deposit may then still be changing, by tenfold or more. What one reactant deposits otherwise is named at about that share, and etching is a net loss of the metal. Such rates assume an endless supply of gas. Self-limited growth needn't be saturated, since the cycle may clear the residues that stop a reactant by itself. A window is where growth is self-limited, the metal's share of the deposit is within 9 at.% of the film's, the precursor doesn't go on depositing with its residues, and no foreign solid is named. One is named only if it's favoured at the end of every dose (in unlimited growth, of the precursor's), among the elements and the incomplete set of compounds, nearly all binary, that were calculated. The face also has to hold over one atom a nm² of each of its foreign elements, even if only in whole ligands, so a solid may be favoured within a window too. Of several, the one that gains most for each of its atoms is named, though another may be more stable. Where the cycles swing, and no solid passes that test in all of them, one that passes it in over half of them is named. All four functionals put every checked deposition from a halide, a carbonyl or RuO4 too far uphill, by about half of its enthalpy's mean size, so a lack of growth, or etching, may be false even where they agree.", "doubt": "In the model all sites are alike, and each fragment and top has the best place that was found, so on this face every site can act as the step's edge, and the terraces have no paths of their own. As the precursor lands, a ligand already lets go of much of its hold on the metal, so its binding includes that, and its first barriers aren't those of the whole molecule. Whether a search finds such a form is partly chance, and can make similar precursors' binding differ by over 2 eV. The precursor's carbon has no sink in the model's main runs, so any that stays shuts the face, and limits the growth by assumption. A lack of deposition by the precursor alone, or a window's upper end, is therefore no sign that it's stable. In the other limit, if its carbon can also become graphite with no barrier, which may be too easy, the precursor alone first goes on depositing at 350 °C in rev-vdW-DF2. Only bare C atoms and chains become graphite, so any other fragments can jam the face, and delay that by over 100 K. RhO2 leaves as fast as its vapour pressure in the model allows at 375 to 650 °C in RPBE. That rate is an upper bound, and the pressure can be several powers of ten off, so any etching, onset or end of growth there is unsure. At 200 °C in optB88-vdW the cycles don't settle, but swing, and their mean is given. Such swings need the model's uniform layer, and may not be real. Near or below the simulated amounts of O*, DFT's layers rebuild the face or react, so their saturation is unsure, and a real face may go on reacting.", "rev-vdW-DF2": {"outcomes": {"50 to 125 °C": "no growth of Rh", "150 to 650 °C": "self-limited growth"}, "°C": [100, 150, 200, 250, 300, 350, 400], "Rh in a cycle": [0, 0.34, 4.1, 3.9, 3.8, 3.7, 3.7], "Rh from the precursor alone, with no sink for its carbon": [0, 0, 0, 0, 0, 0, 0.025], "Rh from the precursor alone, if its residues can form solids, and its carbon graphite, with no barrier": [0, 0, 0.008, 0, 0, 5.7, 5.9], "earlier_cycles_that_did_grow_where_the_last_doesn't,_if_ten_or_more": {"50 °C": 11}, "C left in broken ligands by its first dose": [19, 19, 19, 19, 18, 18, 17], "at_125_°C_where_the_cycles_give_no_growth": {"left_on_each_nm2": {"CCHCHCHC*": 3.4, "H*": 0.35, "CHC*": 0.16, "CCHCHCC*": 0.12}, "most_limiting_step": "CCHCHCC* → CCHCHC* + C*, in the dose and purge of O3. Its barrier on the bare face is 1.31 eV. Made ten times faster both ways, it raises the growth a few cycles later from 0.12 to 0.33, the most of 33 tried that pile up no residue. Over the last 20 of 200 more cycles the mean growth is 0.34 with that haste, and 0.12 without."}}, "r²SCAN+rVV10": {"outcomes": {"50 to 125 °C": "no growth of Rh", "150 to 650 °C": "self-limited growth"}, "°C": [100, 150, 200, 250, 300, 350, 400], "Rh in a cycle": [0, 0.27, 1.7, 3.9, 3.8, 3.8, 3.7], "Rh from the precursor alone, with no sink for its carbon": [0, 0, 0, 0, 0, 0, 0], "Rh from the precursor alone, if its residues can form solids, and its carbon graphite, with no barrier": [0, 0, 0.011, 0, 0, 0, 5.7], "still_changing_in_the_last_cycle": "50 °C", "earlier_cycles_that_did_grow_where_the_last_doesn't,_if_ten_or_more": {"50 °C": 25}, "C left in broken ligands by its first dose": [15, 19, 19, 19, 18, 18, 17], "at_125_°C_where_the_cycles_give_no_growth": {"left_on_each_nm2": {"H*": 5.5, "CCHCHCHC*": 3.6, "CCHCHCC*": 0.15}, "most_limiting_step": "CCHCHCHC* → CHCHC* + CHC*, in the dose and purge of H2. Its barrier on the bare face is 1.15 eV. Made ten times faster both ways, it raises the growth a few cycles later from 0.002 to 0.18, the most of 35 tried that pile up no residue. Over the last 20 of 200 more cycles the mean growth is 0.27 with that haste, and 0.002 without."}}, "optB88-vdW": {"outcomes": {"50 to 125 °C": "no growth of Rh", "150 to 650 °C": "self-limited growth"}, "°C": [100, 150, 200, 250, 300, 350, 400], "Rh in a cycle": [0, 0.15, 4.4, 4.4, 4.0, 3.9, 3.9], "Rh from the precursor alone, with no sink for its carbon": [0, 0, 0, 0, 0, 0.0073, 0.031], "Rh from the precursor alone, if its residues can form solids, and its carbon graphite, with no barrier": [0, 0, 0.0061, 0, 0, 5.7, 5.8], "still_changing_in_the_last_cycle": "50 °C", "earlier_cycles_that_did_grow_where_the_last_doesn't,_if_ten_or_more": {"50 °C": 46, "75 °C": 12}, "where_the_layer_swings_from_cycle_to_cycle_so_that_the_last_ones'_mean_is_given": "200 °C", "C left in broken ligands by its first dose": [19, 19, 19, 19, 18, 17, 17], "at_125_°C_where_the_cycles_give_no_growth": {"left_on_each_nm2": {"CCHCHCHC*": 3.7}, "most_limiting_step": "CCHCHCHC* → CHCHC* + CHC*, in the dose and purge of H2. Its barrier on the bare face is 1.24 eV. Made ten times faster both ways, it raises the growth a few cycles later from 0.0024 to 0.2, the most of 35 tried that pile up no residue. Over the last 20 of 200 more cycles the mean growth is 0.2 with that haste, and 0.0024 without."}}, "RPBE": {"outcomes": {"50 to 75 °C": "self-limited growth", "100 °C": "no growth of Rh", "125 to 375 °C": "self-limited growth", "400 °C": "no growth of Rh", "425 to 650 °C": "etching"}, "°C": [100, 150, 200, 250, 300, 350, 400], "Rh in a cycle": [0.094, 4.7, 4.5, 4.0, 3.5, 3.2, 0.074], "Rh from the precursor alone, with no sink for its carbon": [0, 0.008, 0, 0, 0, 0.011, 0], "Rh from the precursor alone, if its residues can form solids, and its carbon graphite, with no barrier": [0.011, 0, 0, 0, 7.2, 6.4, 8.7], "still_changing_in_the_last_cycle": "75 to 100 °C", "earlier_cycles_that_did_grow_where_the_last_doesn't,_if_ten_or_more": {"100 °C": 47}, "C left in broken ligands by its first dose": [5.0, 14, 14, 14, 14, 14, 12]}, "rev-vdW-DF2, if every adsorbate crowds every other": {"50 to 200 °C": "no growth of Rh, with solid RhO2 favoured", "225 to 650 °C": "self-limited growth"}}, "one_simulated_cycle": {"about": "Cycle 3 of rev-vdW-DF2's simulation at 275 °C, on each nm². Only the largest amounts are given.", "doses": [{"dose": "RhCp(CO)2", "gases_given_off_less_taken_up": {"CO(g)": 7.7, "H2(g)": 5.4, "RhCp(CO)2(g)": -3.9, "C2H2(g)": 0.14, "CpH(g)": 0.09}, "left_after_its_purge": {"CCHCHC*": 2.8, "C*": 1.9, "CCHCHCC*": 0.95, "C2*": 0.29}}, {"dose": "O3", "gases_given_off_less_taken_up": {"O2(g)": 110000, "O3(g)": -71000, "CO2(g)": 18, "H2O(g)": 3.8, "CO(g)": 0.55}, "left_after_its_purge": {"O*": 21, "RhO2*": 0.21}}, {"dose": "H2", "gases_given_off_less_taken_up": {"H2(g)": -22, "H2O(g)": 22}, "left_after_its_purge": {}}]}, "simulated_window_up_to_400_°C": {"rev-vdW-DF2": "150 to 400 °C", "r²SCAN+rVV10": "150 to 400 °C", "optB88-vdW": "150 to 400 °C", "RPBE": "50 to 75 and 125 to 375 °C", "agreement": "All have one, and share 150 to 375 °C.", "rev-vdW-DF2, if every adsorbate crowds every other": "225 to 400 °C", "what the precursor's own deposition leaves of each window if its carbon can also become graphite with no barrier": {"rev-vdW-DF2": "150 to 325 °C", "r²SCAN+rVV10": "150 to 375 °C", "optB88-vdW": "150 to 325 °C", "RPBE": "50 to 75 and 125 to 275 °C"}, "caveat": "Within rev-vdW-DF2's window, a long dose of the precursor by itself favours solid C. It might go on decomposing on that solid, which the model can't show, so a real window may end far lower.", "solids_within_a_cycle": "At 275 °C rev-vdW-DF2 favours solid C after RhCp(CO)2, by 1.45 eV an atom; and RhO2 after O3, by 1.03 eV an atom. The model keeps such atoms on top, for another dose to remove, so a real film may be less pure, or that solid."}}